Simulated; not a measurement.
{"formula": "C13H11ClF3NO2", "space_group": "P-1", "property": "effective masses", "method": {"name": "r²SCAN+rVV10 without spin–orbit coupling or phonons, as the bare bands' conductivity masses, averaged over each edge's carriers at 300 K", "program": "The DFT code and BoltzTraP2 26.3.1"}, "notes": ["A carrier's mass is the harmonic mean over directions.", "The distance to the next band is the least at one k-point, among the states within 0.1 eV of the edge.", "A density-of-states mass gives the effective density of states at 300 K, and can lie under the conductivity mass where a band isn't parabolic.", "Values are capped at 50 mₑ. A heavier mass is only rough, and the interpolation's noise can make it far too light.", "Coordinates of k are in the reciprocal axes of the conventional cell.", "The remaining notes are on the crystal's structure and ground state.", "In a crystal of molecules, the gap in r²SCAN+rVV10 was typically 35 to 45% narrower than by G₀W₀ in our tests."], "structure": {"cell": {"a": 8.114, "b": 9.148, "c": 9.295, "alpha": 63.65, "beta": 79.99, "gamma": 89.07}, "sites": [["C", "2i", 0.0502, 0.273, 0.2139], ["C", "2i", 0.1016, 0.6296, 0.8112], ["C", "2i", 0.2016, 0.804, 0.0636], ["C", "2i", 0.2059, 0.0955, 0.8537], ["C", "2i", 0.2168, 0.6782, 0.359], ["C", "2i", 0.2194, 0.9292, 0.8948], ["C", "2i", 0.2243, 0.2123, 0.6925], ["C", "2i", 0.2491, 0.8161, 0.1891], ["C", "2i", 0.2464, 0.885, 0.7663], ["C", "2i", 0.262, 0.1666, 0.5671], ["C", "2i", 0.2724, 1.0023, 0.6044], ["C", "2i", 0.4093, 0.6513, 0.8088], ["C", "2i", 0.4319, 0.4812, 0.8299], ["H", "2i", 0.0323, 0.1721, 0.337], ["H", "2i", 0.075, 0.2196, 0.129], ["H", "2i", 0.1576, 0.353, 0.1952], ["H", "2i", 0.1426, 0.6858, 0.093], ["H", "2i", 0.1778, 0.1331, 0.9498], ["H", "2i", 0.2078, 0.3389, 0.6656], ["H", "2i", 0.2811, 0.2572, 0.4406], ["H", "2i", 0.2999, 0.9645, 0.508], ["H", "2i", 0.3557, 0.3909, 0.9426], ["H", "2i", 0.3954, 0.4659, 0.7298], ["H", "2i", 0.4359, 0.5393, 0.168], ["O", "2i", 0.0976, 0.4863, 0.84], ["O", "2i", 0.4731, 0.2601, 0.2036], ["N", "2i", 0.25, 0.715, 0.7999], ["Cl", "2i", 0.3495, 0.9832, 0.1834], ["F", "2i", 0.1134, 0.7198, 0.4633], ["F", "2i", 0.1468, 0.543, 0.366], ["F", "2i", 0.3589, 0.6363, 0.4209]], "relaxed_in": "r²SCAN+rVV10", "starting_structure": "a measured one from the Crystallography Open Database"}, "values": {"electron_mass_mₑ": 19, "electron_masses_by_direction_mₑ": {"at 6° from a": 9.6, "at 13° from [011]": 24, "at 14° from [01−1]": "over 50"}, "electron_density_of_states_mass_mₑ": 10, "effective_density_of_conduction_states_at_300_K_per_cm3": 8e+20, "conduction_bottom_at": "zone-boundary point k = (0.5, 0.5, 0.5)", "distance_to_the_next_conduction_band_eV": 0.08, "hole_mass_mₑ": 10, "hole_masses_by_direction_mₑ": {"at 6° from a": 5.3, "at 13° from [011]": 14, "at 8° from [01−1]": 37}, "hole_density_of_states_mass_mₑ": 9.6, "effective_density_of_valence_states_at_300_K_per_cm3": 7.5e+20, "valence_top_at": "zone-boundary point k = (0.5, 0, 0)", "distance_to_the_next_valence_band_eV": 0.12}, "ground_state": {"method": "r²SCAN+rVV10", "program": "dft", "energy_above_hull_meV_per_atom": 291, "magnetic_order": "none"}, "notes_on_the_results": {"notes": ["Electrons, whose edge lies at the zone-boundary point k = (0.5, 0.5, 0.5): 9.63 mₑ at 6° from a, 24.5 at 13° from [011] and 62 at 14° from [01−1], with a harmonic mean of 18.7. Their density-of-states mass, with all bands and valleys, is 10.1 mₑ. At the edge's own wavevector, the next band lies 0.29 eV higher. Among the states within 0.1 eV of the edge, that vertical distance falls to about 0.08 eV.", "The remaining notes are on the crystal's structure and ground state.", "Its volume ends 9% smaller than in the measured structure from which it began. The calculation leaves out thermal and zero-point expansion."], "on_the_method": {"known_error": "We have no test on crystals of molecules or on bands as narrow as its electrons' and holes', whose masses depend strongly on the functional, and whose real carriers often hop as small polarons."}}, "run_times": {"this_property": ["r²SCAN+rVV10 single point with band energies, 6 runs (62 atoms, 18 k-points): from 9 s (bands at 7 k-points) to 96 s (bands at 320 k-points) on 16 vCPUs (Intel Xeon), summing to 4.4 min.", "BoltzTraP2, band interpolation and Boltzmann transport (62 atoms, 6 bands, 319 irreducible k-points): 5 s on 4 vCPUs (AMD EPYC).", "Together these used 70 vCPU-minutes."]}}